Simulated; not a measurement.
{"formula": "MgZr9In2", "space_group": "P4/mmm", "property": "Bader charges", "method": {"name": "r²SCAN, with Bader's analysis of the density", "program": "our DFT code", "known_error": "In our tests on over 100 crystals, our DFT code's and VASP's mean charges of an element differed by 0.01 e in the median, and by about 0.3 e at most, in perchlorates, where our DFT code's match a calculation with all the electrons."}, "notes": ["Sites are numbered by element in the order of the structure's list, and are given only where an element's atoms differ by 0.05 e or more.", "A Bader charge is not an oxidation state: in a salt it's usually smaller, and in an alloy it also counts how the atoms share the space.", "Our own script averages the atoms' charges, and gives any maximum of the density on a bond between two like atoms of a non-metal or metalloid to those atoms.", "Electrons between the atoms, as in an electride, count as an atom's unless the density has a maximum there."], "values": {"mean_charges_e": {"Mg": 1.42, "Zr": 0.17, "In": -1.49}, "charges_of_unlike_sites_e": {"Zr1": -0.37, "Zr2": 0.49, "Zr3": 0.48, "Zr4": 0.0}, "mean_basin_volumes_Å3": {"Mg": 6.7, "Zr": 22.7, "In": 28.6}}, "structure": {"cell": {"a": 4.472, "c": 13.409}, "sites": [["Mg", "1a", 0, 0, 0], ["Zr", "1c", 0.5, 0.5, 0], ["Zr", "2e", 0, 0.5, 0.5], ["Zr", "2h", 0.5, 0.5, 0.3344], ["Zr", "4i", 0, 0.5, 0.1674], ["In", "2g", 0, 0, 0.3329]], "relaxed_in": "r²SCAN", "starting_structure": "a calculated one from the Alexandria database"}, "ground_state": {"method": "r²SCAN", "program": "our DFT code", "energy_above_hull_meV_per_atom": 17, "magnetic_order": "none"}, "run_times": {"this_property": ["Our DFT code, r²SCAN single point with Bader charges (12 atoms, 324 k-points): 35 s on 4 vCPUs (AMD EPYC)."]}}